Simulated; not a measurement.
{"formula": "C7H7Cl2NO2S", "space_group": "P-1", "property": "refractive index and optical absorption", "method": {"name": "r²SCAN+rVV10 by independent particles, moved to HSE06's gap, without excitons, local fields, phonons or spin–orbit coupling", "program": "dft", "known_error": "In our tests on three crystals of molecules or rare-gas atoms the refractive index was 6 to 9% too high, partly because their relaxed cells are denser than the measured ones."}, "notes": ["Local fields, which are strong in a molecule or a molecular ion, would lower the index most along its bonds, and can halve the birefringence, though they hardly changed a carbonate's.", "The onsets rest on HSE06's gap, which is too narrow in such crystals, and leave out excitons, which lower a real edge and so take back much of that error, or reverse it. In our two tests, that gap lay 0.3 and 0.4 eV above the measured edge of absorption.", "Coordinates of k are in the reciprocal axes of the conventional cell.", "The remaining notes are on the crystal's structure and ground state.", "In a crystal of molecules, the gap in r²SCAN+rVV10 was typically 35 to 45% narrower than by G₀W₀ in our tests."], "structure": {"cell": {"a": 5.848, "b": 8.007, "c": 9.909, "alpha": 95.24, "beta": 102.25, "gamma": 88.48}, "sites": [["C", "2i", 0.0098, 0.1818, 0.3384], ["C", "2i", 0.0348, 0.7207, 0.3889], ["C", "2i", 0.1576, 0.3258, 0.5621], ["C", "2i", 0.1827, 0.2783, 0.428], ["C", "2i", 0.1849, 0.8644, 0.6129], ["C", "2i", 0.2064, 0.8174, 0.4779], ["C", "2i", 0.2746, 0.7128, 0.9844], ["H", "2i", 0.0501, 0.6814, 0.2838], ["H", "2i", 0.0355, 0.9861, 0.838], ["H", "2i", 0.3348, 0.3144, 0.3921], ["H", "2i", 0.2891, 0.6286, 0.0662], ["H", "2i", 0.3547, 0.657, 0.9011], ["H", "2i", 0.3584, 0.8555, 0.4426], ["H", "2i", 0.3515, 0.8347, 0.0242], ["O", "2i", 0.1276, 0.168, 0.9763], ["O", "2i", 0.1295, 0.4118, 0.1499], ["N", "2i", 0.0398, 0.1259, 0.2041], ["S", "2i", 0.0263, 0.2565, 0.0833], ["Cl", "2i", 0.3801, 0.4406, 0.6728], ["Cl", "2i", 0.4055, 0.9786, 0.7246]], "relaxed_in": "r²SCAN+rVV10", "starting_structure": "a measured one from the Crystallography Open Database"}, "values": {"refractive_index_at_long_wavelengths": 1.76, "electronic_permittivity": 3.11, "refractive_index_at_589_nm": 1.8, "refractive_index_at_589_nm_by_polarisation": {"at 33° from b": 1.58, "at 39° from a": 1.83, "at 54° from c": 1.97}, "birefringence_at_long_wavelengths": 0.355, "birefringence_at_589_nm": 0.396, "abbe_number": 27, "onset_of_direct_absorption_at_1_per_μm_eV": 4.8, "onset_above_band_gap_eV": 0.21, "onset_of_direct_absorption_at_10_per_μm_eV": 4.94, "direct_absorption_at_589_nm_per_μm": 0, "efficiency_of_an_ideal_solar_cell_0.5_μm_thick_by_direct_absorption_percent": 0.0}, "ground_state": {"method": "r²SCAN+rVV10", "program": "dft", "energy_above_hull_meV_per_atom": 290, "magnetic_order": "none"}, "notes_on_the_results": {"notes": ["Every transition is moved up by 0.81 eV, which makes the least direct gap 4.75 eV, as in HSE06. The band gap in HSE06 is 4.59 eV, and without phonons nothing is absorbed between the two.", "The transition across r²SCAN+rVV10's least direct gap, at a point near k = (0.39, 0.07, 0.05), is weak: its Kane energy 2|p|²/m is 0.02 eV, as a mean over polarisations. The first transition at that point whose mean Kane energy is 1 eV or more lies 0.37 eV higher.", "Some polarisation reaches 1 per μm at 4.78 eV, and at 5.07 eV all of them do, a spread of 0.30 eV. The first polarisation lies at 48° from c and the last at 37° from b, 75° apart.", "Up to 12 eV, the mean ε₂, smoothed by 0.1 eV, has 6 peaks, of which the lowest in energy and the most prominent are 4.6 at 5.2 eV, 4.5 at 5.8 eV, 3.9 at 10.5 eV and 3.7 at 11.5 eV.", "The remaining notes are on the crystal's structure and ground state.", "Its volume ends 6% smaller than in the measured structure from which it began. The calculation leaves out thermal and zero-point expansion."]}, "run_times": {"this_property": ["HSE06 single point with band energies (40 atoms, 12 k-points, bands at 6 k-points): 21 s on 16 vCPUs (AMD EPYC).", "r²SCAN+rVV10 single point with independent-particle optics (40 atoms, 40 k-points, 177 bands, k·p interpolation between the k-points): 41 s on 16 vCPUs (AMD EPYC).", "r²SCAN+rVV10 single point with independent-particle optics (40 atoms, 40 k-points, 1 k-point for the optics, 64 empty bands): 27 s on 16 vCPUs (AMD EPYC).", "Together these used 24 vCPU-minutes."]}}